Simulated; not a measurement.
{"formula": "LiCuVO4", "space_group": "Imma", "property": "relaxed structure and ground state", "method": {"name": "r²SCAN", "program": "dft", "in_general": "The crystal is relaxed with density functional theory in a plane-wave PAW code, using r²SCAN, a meta-GGA functional, with spin. DFT starts from a learned potential's guess (PET-MAD or PET-OMat) where that lies near the starting structure, and from the starting structure too where the guess goes far. A few collinear magnetic orders are tried wherever a moment survives, and the relaxation keeps the starting symmetry unless such an order lowers it. All this is at 0 K, for perfectly ordered crystals, without zero-point energy, spin–orbit coupling, a Hubbard U or long-range dispersion forces."}, "structure": {"cell": {"a": 5.638, "b": 5.739, "c": 8.764}, "sites": [["Li", "4c", 0.25, 0.25, 0.25], ["Cu", "4a", 0, 0, 0], ["V", "4e", 0, 0.25, 0.6164], ["O", "8h", 0, 0.0137, 0.7269], ["O", "8i", 0.2366, 0.25, -0.001]], "relaxed_in": "r²SCAN", "starting_structure": "a measured one from the Crystallography Open Database", "before_relaxation": {"space_group": "Imma", "cell": {"a": 5.662, "b": 5.809, "c": 8.758}, "sites": [["Li", "4c", 0.25, 0.25, 0.25], ["Cu", "4a", 0, 0, 0], ["V", "4e", 0, 0.25, 0.614], ["O", "8h", 0, 0.0164, 0.7252], ["O", "8i", 0.2352, 0.25, 0.0007]]}}, "values": {"volume_Å3_per_atom": 10.13, "density_g_per_cm3": 4.34, "formation_energy_eV_per_atom": -2.03, "cohesive_energy_eV_per_atom": 5.1, "band_gap_eV": 1.08, "least_direct_gap_eV": 1.08, "magnetic_order": "antiferromagnetic", "net_spin_moment_μB_per_formula_unit": 0.0, "largest_atomic_spin_moment_μB": 0.67}, "measured": ["Measured at an unlisted temperature: a = 5.662 Å, b = 5.809 Å and c = 8.758 Å (Acta Crystallographica C 45, 1205, 1989; COD 1000251). The relaxed volume is 1.6% smaller. In the measured cell, the relaxed fractional coordinates put every atom within 0.03 Å of its measured place."], "notes_on_the_results": {"notes": ["Relaxed LiCuVO₄: space group Imma, 14 atoms in the primitive cell, 10.13 Å³ per atom, 4.34 g/cm³", "Neighbours: Li has 6 O (4 at 2.08 and 2 at 2.20 Å) [LiO₆ octahedron, angles 86 to 94°]. Cu has 6 O (4 at 1.96 and 2 at 2.39 Å) [CuO₆ octahedron, uneven bonds, angles 86 to 94°]. V has 4 O (2 at 1.67 and 2 at 1.80 Å) [VO₄ tetrahedron]. O1 has 1 V at 1.67 Å, 2 Li at 2.08 Å and 1 Cu at 2.39 Å. O2 has 1 V at 1.80 Å, 2 Cu at 1.96 Å and 1 Li at 2.20 Å. The shortest Li–Li distance is 2.82 Å, Cu–Cu 2.87 Å, Li–Cu 2.97 Å, Cu–V 3.32 Å, Li–V 3.40 Å and V–V 3.52 Å.", "Formation energy: −2.030 eV per atom, from bcc Li (space group Im-3m), fcc Cu (space group Fm-3m), bcc V (space group Im-3m) and O₂ molecules.", "Magnetism: antiferromagnetic, with no net moment. Spins are opposed in half of the Cu–Cu pairs at 2.87 Å. The spins form (011) layers 2.4 Å apart, two up and two down. The moments within atomic spheres, whose radii are about 0.4 of each atom's shortest bond and so grow with it, are Cu ±0.67; O2 ±0.12 and 0.00 μB.", "This is the lowest state found from nine collinear starts. On the structure relaxed from parallel spins, rougher runs with fewer k-points give the states these energies in meV per Cu, by the share of Cu–Cu pairs that are opposed: this order (half at 2.87 Å, half at 5.21 Å and none at 5.64 Å), −3.6; half at 2.87 Å, half at 5.21 Å and all at 5.64 Å, −3.4; parallel, 0; none at 2.87 Å, half at 5.21 Å and all at 5.64 Å, +0.2; all at 2.87 Å, half at 5.21 Å and all at 5.64 Å, +8.1. With the full k-points, and relaxed only where that promised a gain, this state lies 3.6 meV per Cu below parallel spins. Relaxing this order promised next to no gain, so its structure is the one to which the parallel start relaxed. The list leaves out further states, from +0.5 up.", "Band gap (r²SCAN): 1.08 eV, direct. That is in the zone of the magnetic cell, which is twice as large as the crystal's primitive cell and folds its bands."]}, "run_times": {"this_calculation": ["r²SCAN single point, 8 runs: from 7 s (14 atoms, 72 k-points, light settings) to 19 s (28 atoms, 36 k-points, spin-polarised, light settings) on 4 vCPUs (AMD EPYC), summing to 1.7 min.", "r²SCAN single point, 9 runs (spin-polarised): from 10 s (28 atoms, 64 k-points, light settings) to 32 s (28 atoms, 192 k-points) on 16 vCPUs, summing to 2.4 min.", "r²SCAN relaxation (14 atoms, 5×5×5 k-mesh, spin-polarised, 7 steps): 13 s on 16 vCPUs (AMD EPYC).", "r²SCAN single point with band energies, 2 runs (28 atoms, 192 k-points, spin-polarised): 34 s (bands at 25 k-points) and 53 s (bands at 80 k-points) on 16 vCPUs (AMD EPYC).", "Together these used 71 vCPU-minutes."]}}